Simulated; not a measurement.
{"formula": "Pt8GaSi2", "space_group": "C2/m", "property": "Bader charges", "method": {"name": "r²SCAN, with Bader's analysis of the density", "program": "our DFT code", "known_error": "In our tests on over 100 crystals, our DFT code's and VASP's mean charges of an element differed by 0.01 e in the median, and by about 0.3 e at most, in perchlorates, where our DFT code's match a calculation with all the electrons."}, "notes": ["Sites are numbered by element in the order of the structure's list, and are given only where an element's atoms differ by 0.05 e or more.", "A Bader charge is not an oxidation state: in a salt it's usually smaller, and in an alloy it also counts how the atoms share the space.", "Our own script averages the atoms' charges, and gives any maximum of the density on a bond between two like atoms of a non-metal or metalloid to those atoms.", "Electrons between the atoms, as in an electride, count as an atom's unless the density has a maximum there.", "The values leave out spin–orbit coupling."], "values": {"mean_charges_e": {"Pt": -0.57, "Ga": 0.96, "Si": 1.8}, "charges_of_unlike_sites_e": {"Pt1": -0.46, "Pt2": -0.68, "Pt3": -0.63, "Pt4": -0.5}, "mean_basin_volumes_Å3": {"Pt": 19.4, "Ga": 9.4, "Si": 6.8}}, "structure": {"cell": {"a": 12.913, "b": 4.037, "c": 6.918, "beta": 98.99}, "sites": [["Pt", "4i", 0.0594, 0, 0.6734], ["Pt", "4i", 0.1928, 0, 0.0683], ["Pt", "4i", 0.3165, 0, 0.4378], ["Pt", "4i", 0.437, 0, 0.7966], ["Ga", "2a", 0, 0, 0], ["Si", "4i", 0.2469, 0, 0.7429]], "relaxed_in": "r²SCAN", "starting_structure": "a calculated one from the Alexandria database"}, "ground_state": {"method": "r²SCAN", "program": "our DFT code", "energy_above_hull_meV_per_atom": 77, "magnetic_order": "none"}, "run_times": {"this_property": ["Our DFT code, r²SCAN single point with Bader charges (11 atoms, 576 k-points): 32 s on 16 vCPUs (Intel Xeon)."]}}